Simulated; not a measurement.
{"film": "amorphous SiO₂", "guest": "La", "method": "Plane-wave PAW DFT in our DFT code, at Γ, in fixed periodic cells with one added atom of the guest. Many starts were proposed by a learned potential, and r²SCAN found every structure here, with a cutoff of 330 eV, coarse grids and a held total spin. Energies are single points at those structures, with a free spin and the program's search for lower electronic states, in r²SCAN, r²SCAN+rVV10 and PBEsol at 570 eV, and in HSE06 and DD-PBE0 at 510 eV. (The cutoffs are smooth, and the program's warnings quote their upper ends, 10% higher.) Another method may prefer another site, spin or path than r²SCAN's. DD-PBE0 is PBE0 with 1/ε∞ of exact exchange, here 0.47. A full shell with a wide gap was tested for a magnetic state only in r²SCAN. There is no spin–orbit coupling, and no thermal or zero-point term. A cell's highest filled and lowest empty Kohn–Sham levels are given where they lie at the guest, shifted for its images, which can put them outside the gap.", "cells": "The film is modelled by 6 periodic cells, with no surface, which were chosen from 12 for a low energy, a wide gap and few dangling bonds. First the learned potential PET-MAD-S 1.6 quenched them from the melt at a median rate of about 80 K/ps, with springs to keep hot anions from pairing. r²SCAN, in an earlier build of our DFT code, then aged each by keeping whichever of over 100 local disturbances lowered it, and r²SCAN+rVV10 relaxed it to zero stress. This record uses 4 of them.", "check_against_measurements": "We found no measured energy of solution or charge level to check these against. Ten ions' bonds in silica, two silicate glasses and As₂Se₃ were a mean of 3.7% from those in X-ray absorption, and mostly too long, which missed our mark of 3%. The measured ions have compensating charges nearby, which these lack, and six are in a glass of another composition.", "known_errors": "Cells scatter by a median 0.14 eV, and in 10 trials another seed's first search moved the stablest energy by a mean of 0.15 eV (each about 6% of a typical one), and at worst by 0.65 eV. In cells four times as large, 9 energies at charge +1 moved by a mean of 0.02 eV (about 1%), 16 at +2 by 0.10 eV (2%), and 10 at higher charges by 0.25 eV (5%), and at worst by 0.53 eV. About a tenth of charged sites have a potential that is centred away from the guest, and can be further off. VASP's r²SCAN, at the same structures, differed from 21 energies of solution by a mean of 0.04 eV (1.5%). A search twice as hard found a site over 0.1 eV lower for 16 of 81 charges, and ended that much higher for 3. Real films have rarer and deeper sites, and other defects, than a few small cells do, and their density may differ.", "film_alone": {"atoms_in_a_cell": {"O": 72, "Si": 36}, "density_g_per_cm3": 2.24, "r²SCAN_permittivity_at_Γ_as_a_median_of_three_cells": {"static": 3.82, "optical": 2.14}, "gap_at_Γ_eV": {"r²SCAN": 6.39, "r²SCAN+rVV10": 6.27, "PBEsol": 5.66, "HSE06": 7.5, "DD-PBE0": 10.58}}, "definitions": "An energy of solution is that of moving one atom from its own crystal (fcc La, relaxed in each semilocal method on a dense mesh), or from the vacuum, to the lowest site found in a cell. Any electrons go to or from the middle of that method's gap. A real contact sets another Fermi level, and each eV higher adds the charge × 1 eV, so a negative energy needn't mean that the metal dissolves. A charge is the whole cell's, and needn't be the guest's oxidation state. Its images are corrected by Kumagai and Oba's scheme. Charges from 0 to +3 were tried. A learned potential relaxed over 100 starts in a cell, in its voids and its bonds, and at each charge r²SCAN relaxed the lowest few and some others. The guest replaces no atom, so a slow reaction with the film could end lower. A charge has values only if r²SCAN leaves no loose electron, hole or spin in the film in at least half of the cells, though the film's own bonds may take up or give a pair of electrons. A level under 0 or over the gap lies in a band. Two of the film's atoms count as bonded up to 0.33 Å over their covalent radii's sum, unless both are Si, Ge, B or P and they share two or more N, O or C neighbours. A bond is listed as broken or made only if their distance also changes by over 0.5 Å, and a metal's contacts with metals, Si or Ge aren't listed.", "stablest_charge_at_mid-gap": {"r²SCAN": "+1", "r²SCAN+rVV10": "+1", "PBEsol": "+1", "HSE06": "+1", "DD-PBE0": "+1"}, "its_mean_energy_of_solution_eV": {"from_its_crystal": {"r²SCAN": -1.53, "r²SCAN+rVV10": -1.75, "PBEsol": -1.3}, "from_the_free_atom": {"r²SCAN": -5.46, "r²SCAN+rVV10": -5.96, "PBEsol": -6.05, "HSE06": -5.5, "DD-PBE0": -5.66}}, "references'_moments_μB": {"the_free_atom": {"r²SCAN": 3.0, "r²SCAN+rVV10": 3.0, "PBEsol": 1.0, "HSE06": 1.0, "DD-PBE0": 3.0}}, "mean_charge_levels_over_the_valence_edge_eV": {"r²SCAN": {"+3/+1": 2.48, "+1/0": 4.77}, "r²SCAN+rVV10": {"+3/+1": 2.49, "+1/0": 4.76}, "PBEsol": {"+3/+1": 2.11, "+1/0": 4.46}, "HSE06": {"+3/+1": 3.3, "+1/0": 5.66}, "DD-PBE0": {"+3/+1": 5.27, "+1/0": 7.56}}, "methods_agree_on": {"the_stablest_charge": true, "the_sign_from_its_crystal": true, "the_sign_from_the_free_atom": true}, "by_charge": {"0": {"mean_from_its_crystal_eV": {"r²SCAN": 0.04, "r²SCAN+rVV10": -0.12, "PBEsol": 0.33}, "mean_from_the_free_atom_eV": {"r²SCAN": -3.89, "r²SCAN+rVV10": -4.33, "PBEsol": -4.42, "HSE06": -3.59, "DD-PBE0": -3.4}, "r²SCAN_lowest_sites": {"cell 1": {"from_its_crystal_eV": 0.19, "film's_bonds_changed": {"broken": {"Si–O": 2}}, "neighbours_Å": "O 2.22, O 2.25, O 2.53, O 2.55, O 2.83, O 2.83", "guest's_Bader_charge_e": 2.15, "cell's_moment_μB": 1.0, "guest's_Hirshfeld_moment_μB": 0.19, "highest_filled_level": {"over_the_film's_valence_edge_eV": 4.43, "share_on_the_guest": 0.12}, "lowest_empty_level": {"over_the_film's_valence_edge_eV": 6.06, "share_on_the_guest": 0.32}, "atoms_within_3.6_Å_of_the_guest_xyz": "O -1.92 0.53 -0.98; O 1.95 0.79 -0.78; O 0.40 0.73 2.38; O -0.11 -1.67 1.93; O -1.04 -2.61 -0.29; O -0.30 -0.14 -2.81; Si -1.60 0.85 -2.50; Si -0.86 -0.41 2.95; Si -0.26 -3.03 1.11"}, "cell 2": {"from_its_crystal_eV": 0.18, "film's_bonds_changed": {"broken": {"Si–O": 2}}, "neighbours_Å": "O 2.14, O 2.20, O 2.59, O 2.75, O 2.90, O 3.12", "guest's_Bader_charge_e": 2.09, "cell's_moment_μB": 1.0, "guest's_Hirshfeld_moment_μB": 0.21, "highest_filled_level": {"over_the_film's_valence_edge_eV": 4.33, "share_on_the_guest": 0.14}, "lowest_empty_level": {"over_the_film's_valence_edge_eV": 5.98, "share_on_the_guest": 0.23}, "atoms_within_3.6_Å_of_the_guest_xyz": "O 1.73 1.22 -0.30; O -0.85 0.94 -1.80; O -0.21 0.33 2.56; O -0.21 -2.08 -1.79; O 1.87 -2.20 -0.23; Si -0.50 2.10 2.10; O -2.95 0.07 1.02; Si -2.28 0.63 -2.39; Si 0.97 -3.09 -1.30; Si 2.93 2.05 0.32"}, "cell 3": {"from_its_crystal_eV": -0.08, "film's_bonds_changed": {"broken": {"Si–O": 2}}, "neighbours_Å": "O 2.19, O 2.23, O 2.44, O 2.67, O 2.71, O 2.94, O 3.09", "guest's_Bader_charge_e": 2.13, "cell's_moment_μB": 1.0, "guest's_Hirshfeld_moment_μB": 0.16, "highest_filled_level": {"over_the_film's_valence_edge_eV": 4.63, "share_on_the_guest": 0.11}, "lowest_empty_level": {"over_the_film's_valence_edge_eV": 6.19, "share_on_the_guest": 0.3}, "atoms_within_3.6_Å_of_the_guest_xyz": "O -1.42 -1.52 0.67; O 1.72 -0.53 -1.31; O 0.20 0.34 2.41; O -0.52 2.37 -1.10; O 0.64 2.39 1.10; O 1.80 -2.25 0.59; O -1.05 0.63 -2.84; Si 0.83 2.97 -0.37; Si 1.57 1.51 2.29; Si 2.45 -1.87 -0.89; O 2.10 2.28 -1.10; Si -2.15 -2.03 1.98"}, "cell 4": {"from_its_crystal_eV": -0.12, "film's_bonds_changed": {"broken": {"Si–O": 2}}, "neighbours_Å": "O 2.16, O 2.26, O 2.62, O 2.72, O 2.85, O 3.02, O 3.21", "guest's_Bader_charge_e": 2.11, "cell's_moment_μB": 1.0, "guest's_Hirshfeld_moment_μB": 0.21, "highest_filled_level": {"over_the_film's_valence_edge_eV": 4.42, "share_on_the_guest": 0.15}, "lowest_empty_level": {"over_the_film's_valence_edge_eV": 6.0, "share_on_the_guest": 0.3}, "atoms_within_3.6_Å_of_the_guest_xyz": "O 1.37 0.66 1.54; O -0.02 1.57 -1.62; O -1.48 -2.09 0.59; O -2.66 0.14 0.53; O 0.54 -2.70 -0.73; O -0.18 -0.59 -2.96; Si -2.30 -1.11 1.77; O -1.62 1.99 1.93; Si -0.51 1.03 -3.02; Si -1.02 -3.17 -0.48; Si -2.85 1.70 0.93; Si 1.47 0.72 3.12"}}}, "+1": {"mean_from_its_crystal_eV": {"r²SCAN": -1.53, "r²SCAN+rVV10": -1.75, "PBEsol": -1.3}, "mean_from_the_free_atom_eV": {"r²SCAN": -5.46, "r²SCAN+rVV10": -5.96, "PBEsol": -6.05, "HSE06": -5.5, "DD-PBE0": -5.66}, "r²SCAN_lowest_sites": {"cell 1": {"from_its_crystal_eV": -1.6, "charge_correction_in_that_eV": 0.46, "film's_bonds_changed": {"broken": {"Si–O": 1}}, "neighbours_Å": "O 2.09, O 2.49, O 2.51, O 2.62, O 2.66, O 2.82, O 2.86, O 3.15, O 3.29", "guest's_Bader_charge_e": 2.24, "cell's_moment_μB": 0, "highest_filled_level": {"over_the_film's_valence_edge_eV": 2.36, "share_on_the_guest": 0.0}, "lowest_empty_level": {"over_the_film's_valence_edge_eV": 4.71, "share_on_the_guest": 0.89}, "atoms_within_3.6_Å_of_the_guest_xyz": "O 0.32 -2.04 -0.31; O -2.39 -0.56 0.40; O -1.58 -0.27 -1.93; O -0.93 -0.37 2.42; O 0.86 1.61 -1.94; O 1.58 -0.41 2.30; O 2.85 -0.09 0.16; O 1.18 2.92 0.22; Si -2.54 -0.49 2.01; O -1.13 2.95 -0.92; Si 0.46 3.02 -1.23; Si -3.24 -0.09 -1.15; Si 0.37 -0.44 3.41; Si 3.07 -0.65 1.68; Si 0.06 -3.41 -1.07"}, "cell 2": {"from_its_crystal_eV": -1.54, "charge_correction_in_that_eV": 0.48, "film's_bonds_changed": {"broken": {"Si–O": 1}}, "neighbours_Å": "O 2.09, O 2.56, O 2.63, O 2.64, O 2.79, O 2.90, O 2.92, O 3.11, O 3.23", "guest's_Bader_charge_e": 2.28, "cell's_moment_μB": 0, "highest_filled_level": {"over_the_film's_valence_edge_eV": 1.81, "share_on_the_guest": 0.01}, "lowest_empty_level": {"over_the_film's_valence_edge_eV": 4.3, "share_on_the_guest": 0.95}, "atoms_within_3.6_Å_of_the_guest_xyz": "O -0.29 -1.46 -1.47; O -1.60 1.80 0.87; O -2.36 0.47 -1.05; O -0.49 2.13 -1.48; O 2.38 -0.49 -1.38; O -0.49 0.70 2.78; O 2.23 1.85 -0.40; O 1.54 -0.78 2.58; Si -2.16 2.21 -0.80; O -0.62 -2.77 1.54; Si -1.99 1.24 2.35; Si 2.65 1.08 -1.78"}, "cell 3": {"from_its_crystal_eV": -1.47, "charge_correction_in_that_eV": 0.48, "film's_bonds_changed": {"broken": {"Si–O": 2}}, "neighbours_Å": "O 2.13, O 2.18, O 2.64, O 2.71, O 2.74, O 2.75", "guest's_Bader_charge_e": 2.23, "cell's_moment_μB": 0, "highest_filled_level": {"over_the_film's_valence_edge_eV": 0.12, "share_on_the_guest": 0.01}, "lowest_empty_level": {"over_the_film's_valence_edge_eV": 4.31, "share_on_the_guest": 0.01}, "atoms_within_3.6_Å_of_the_guest_xyz": "O -1.11 -1.59 0.90; O 1.92 -0.47 -0.92; O -0.12 2.47 -0.92; O 0.57 0.45 2.61; O 1.28 2.16 1.10; O -0.73 0.67 -2.56; O 2.14 -2.30 0.85; Si 1.31 2.98 -0.29; Si 2.70 -1.82 -0.61; O -2.86 -0.54 -1.67; Si -0.57 2.32 -2.49; Si -1.82 -2.06 2.24; Si 1.67 1.75 2.65"}, "cell 4": {"from_its_crystal_eV": -1.52, "charge_correction_in_that_eV": 0.52, "film's_bonds_changed": {"broken": {"Si–O": 2}, "made": {"Si–Si": 1}}, "neighbours_Å": "O 2.13, O 2.15, O 2.72, O 2.84, O 2.86, O 3.06", "cell's_moment_μB": 0, "lowest_empty_level": {"over_the_film's_valence_edge_eV": 4.59, "share_on_the_guest": 0.93}, "atoms_within_3.6_Å_of_the_guest_xyz": "O 1.32 0.48 -1.60; O -0.95 1.87 -0.47; O 2.05 -0.51 1.71; O 1.75 -2.24 0.02; O 1.12 1.84 1.87; O -1.15 1.13 2.61; Si 2.95 -1.60 0.90; Si 2.40 0.95 2.37; Si -0.76 3.42 -0.09; O -0.76 -1.38 3.17; Si 1.52 1.40 -2.91; Si -0.23 2.49 2.56"}}}, "+2": {"mean_from_its_crystal_eV": {"r²SCAN": -0.74, "r²SCAN+rVV10": -1.03, "PBEsol": -0.28}, "mean_from_the_free_atom_eV": {"r²SCAN": -4.66, "r²SCAN+rVV10": -5.24, "PBEsol": -5.02, "HSE06": -4.87, "DD-PBE0": -5.56}, "r²SCAN_lowest_sites": {"cell 1": {"from_its_crystal_eV": -1.02, "charge_correction_in_that_eV": 1.68, "film's_bonds_changed": {"broken": {"Si–O": 1}}, "neighbours_Å": "O 2.07, O 2.60, O 2.62, O 2.67, O 2.67, O 2.70, O 2.73, O 3.01, O 3.33", "guest's_Bader_charge_e": 2.26, "cell's_moment_μB": 1.0, "guest's_Hirshfeld_moment_μB": 0.01, "highest_filled_level": {"over_the_film's_valence_edge_eV": 0.32, "share_on_the_guest": 0.0}, "lowest_empty_level": {"over_the_film's_valence_edge_eV": 3.07, "share_on_the_guest": 0.02}, "atoms_within_3.6_Å_of_the_guest_xyz": "O 0.08 -2.02 -0.45; O -1.08 -0.44 2.32; O 0.67 1.54 -2.02; O -2.57 -0.64 0.32; O 1.41 -0.48 2.22; O 2.69 -0.18 0.09; O -1.78 -0.33 -2.04; O 1.00 2.84 0.13; Si 0.28 2.96 -1.32; O -1.32 2.89 -1.01; Si -2.69 -0.56 1.97; Si 0.21 -0.52 3.35; Si 2.93 -0.74 1.62; Si -3.22 -0.46 -1.20"}, "cell 2": {"from_its_crystal_eV": -0.6, "charge_correction_in_that_eV": 1.74, "film's_bonds_changed": {"broken": {"Si–O": 1}}, "neighbours_Å": "O 2.10, O 2.66, O 2.68, O 2.69, O 2.77, O 2.77, O 2.78", "guest's_Bader_charge_e": 2.28, "cell's_moment_μB": 1.0, "guest's_Hirshfeld_moment_μB": 0.01, "highest_filled_level": {"over_the_film's_valence_edge_eV": 0.2, "share_on_the_guest": 0.01}, "lowest_empty_level": {"over_the_film's_valence_edge_eV": 2.94, "share_on_the_guest": 0.29}, "atoms_within_3.6_Å_of_the_guest_xyz": "O -0.80 -0.84 -1.76; O 1.28 -0.45 2.29; O -1.77 1.95 0.49; O 2.02 -0.24 -1.75; O -0.88 -2.37 1.13; O -0.76 0.98 2.48; O 1.68 2.07 -0.76; Si 2.10 1.35 -2.17; Si -2.25 1.49 2.02; O -1.07 2.62 -1.98; Si 0.28 0.20 3.46; Si -2.38 2.39 -1.03; O -3.10 1.00 -1.43"}, "cell 3": {"from_its_crystal_eV": -0.36, "charge_correction_in_that_eV": 1.82, "film's_bonds_changed": "none", "neighbours_Å": "O 2.63, O 2.70, O 2.71, O 2.75, O 2.88, O 2.94, O 3.28", "guest's_Bader_charge_e": 1.77, "cell's_moment_μB": 1.0, "guest's_Hirshfeld_moment_μB": 0.79, "highest_filled_level": {"over_the_film's_valence_edge_eV": 2.81, "share_on_the_guest": 0.72}, "lowest_empty_level": {"over_the_film's_valence_edge_eV": 3.41, "share_on_the_guest": 0.93}, "atoms_within_3.6_Å_of_the_guest_xyz": "O 1.15 -0.38 -2.33; O 1.14 -2.41 0.44; O -2.51 0.75 0.68; O 2.68 0.51 0.27; O -0.91 -2.56 -0.97; O -1.57 2.06 -1.37; O 1.76 1.06 2.55; Si 0.52 -3.34 -0.76; Si 2.92 0.16 1.88; Si -2.92 1.91 -0.46; Si 1.50 1.12 -3.04"}, "cell 4": {"from_its_crystal_eV": -0.96, "charge_correction_in_that_eV": 1.77, "film's_bonds_changed": {"broken": {"Si–O": 1}}, "neighbours_Å": "O 2.13, O 2.59, O 2.67, O 2.77, O 2.84, O 2.90, O 2.93, O 3.06, O 3.14", "guest's_Bader_charge_e": 2.3, "cell's_moment_μB": 1.0, "guest's_Hirshfeld_moment_μB": 0.02, "lowest_empty_level": {"over_the_film's_valence_edge_eV": 2.79, "share_on_the_guest": 0.96}, "atoms_within_3.6_Å_of_the_guest_xyz": "O -0.98 1.47 -1.18; O -0.72 -1.01 2.28; O -2.23 -1.01 -1.06; O 2.76 0.11 0.22; O -1.49 1.68 1.73; O 1.39 1.51 -2.06; O 0.93 2.44 1.34; O 1.88 -1.98 1.39; O 0.26 -3.11 -0.30; Si -0.03 2.36 -2.12; Si -0.19 2.26 2.52; O 0.38 1.04 3.43"}}}, "+3": {"mean_from_its_crystal_eV": {"r²SCAN": -0.1, "r²SCAN+rVV10": -0.45, "PBEsol": 0.14}, "mean_from_the_free_atom_eV": {"r²SCAN": -4.03, "r²SCAN+rVV10": -4.67, "PBEsol": -4.61, "HSE06": -4.61, "DD-PBE0": -5.63}, "r²SCAN_lowest_sites": {"cell 1": {"from_its_crystal_eV": -0.33, "charge_correction_in_that_eV": 3.6, "film's_bonds_changed": {"broken": {"Si–O": 1}, "made": {"Si–O": 1}}, "neighbours_Å": "O 2.12, O 2.57, O 2.58, O 2.60, O 2.65, O 2.79, O 2.90, O 3.02", "guest's_Bader_charge_e": 2.3, "cell's_moment_μB": 0, "lowest_empty_level": {"over_the_film's_valence_edge_eV": 2.23, "share_on_the_guest": 0.95}, "atoms_within_3.6_Å_of_the_guest_xyz": "O 0.14 -1.99 -0.72; O -1.16 -0.70 2.18; O 1.32 -0.72 2.10; O 0.42 1.39 -2.16; O 2.62 -0.39 0.00; O 0.82 2.67 -0.05; O -2.59 -1.29 0.22; O -1.93 -0.83 -2.17; Si 0.10 2.86 -1.51; Si 0.11 -0.82 3.23; Si 2.83 -1.03 1.50; Si -2.76 -0.97 1.83; O 2.51 -0.15 -2.52; O -1.49 2.99 -1.24; Si -2.77 -1.90 -1.28"}, "cell 2": {"from_its_crystal_eV": -0.2, "charge_correction_in_that_eV": 3.87, "film's_bonds_changed": "none", "neighbours_Å": "O 2.56, O 2.58, O 2.59, O 2.61, O 2.62, O 2.63, O 2.82, O 2.87, O 2.93", "guest's_Bader_charge_e": 2.34, "cell's_moment_μB": 0, "lowest_empty_level": {"over_the_film's_valence_edge_eV": 1.07, "share_on_the_guest": 0.96}, "atoms_within_3.6_Å_of_the_guest_xyz": "O -0.18 1.30 2.20; O 0.68 0.61 -2.41; O 1.94 -1.21 -1.22; O -2.17 0.12 1.44; O 2.15 0.79 1.26; O -1.15 -2.36 -0.21; O -0.21 2.56 -1.16; O 0.76 -2.36 1.45; O -2.62 0.80 -1.03; Si 1.42 1.68 2.46; Si 1.91 -0.47 -2.72; Si -3.36 0.09 0.26; Si -0.11 2.04 -2.73; Si -1.62 0.74 2.91; Si -0.10 -3.42 0.49"}, "cell 3": {"from_its_crystal_eV": 0.34, "charge_correction_in_that_eV": 3.84, "film's_bonds_changed": "none", "neighbours_Å": "O 2.42, O 2.51, O 2.56, O 2.72, O 2.73, O 2.76, O 2.79", "guest's_Bader_charge_e": 2.37, "cell's_moment_μB": 0, "lowest_empty_level": {"over_the_film's_valence_edge_eV": 0.53, "share_on_the_guest": 0.97}, "atoms_within_3.6_Å_of_the_guest_xyz": "O -1.06 -2.09 -0.58; O -2.17 0.77 -0.99; O -0.92 1.11 2.11; O -0.30 -1.23 2.41; O -0.27 0.92 -2.56; O -0.22 2.74 0.25; O 1.10 -1.84 -1.78; Si -1.73 1.66 -2.33; Si -0.27 -2.76 -1.87; O -3.17 -1.13 0.31; Si -0.81 2.75 1.83; Si -0.78 0.00 3.39; Si -2.44 -2.59 0.26"}, "cell 4": {"from_its_crystal_eV": -0.22, "charge_correction_in_that_eV": 3.79, "film's_bonds_changed": "none", "neighbours_Å": "O 2.48, O 2.60, O 2.67, O 2.69, O 2.76, O 2.77, O 2.78, O 2.86, O 3.19", "guest's_Bader_charge_e": 2.37, "cell's_moment_μB": 0, "lowest_empty_level": {"over_the_film's_valence_edge_eV": 0.69, "share_on_the_guest": 0.97}, "atoms_within_3.6_Å_of_the_guest_xyz": "O -0.93 -1.03 2.05; O 2.60 0.08 0.16; O -2.29 -1.03 -0.91; O -1.47 1.02 -2.02; O -1.63 1.75 1.38; O 1.04 1.42 -2.14; O 0.78 2.46 1.04; O 1.66 -1.99 1.21; O 0.25 1.02 3.02; Si -0.34 2.32 2.21; Si -0.38 2.17 -2.53; O 0.10 -3.33 -0.39; Si 3.01 -1.02 1.38; Si -2.70 -0.11 -2.24; Si -0.42 -0.37 3.53"}}}}, "notes_on_the_results": {"doubts": ["At charge +2 in cell 4, in r²SCAN, r²SCAN+rVV10, PBEsol, HSE06 and DD-PBE0, much of the spin lies in the film, away from the guest."]}, "run_times": ["the guest's starting places, by geometry alone, 4 runs: 8 to 9 s each on 4 vCPUs (AMD EPYC).", "relaxations with a learned potential, and not DFT, 32 runs (109 atoms): 7 to 30 s each on one shared H100.", "relaxations at each charge, in r²SCAN at the searches' cutoff, in our DFT code, 4 runs (109 atoms): 100 to 130 s each on one H200.", "single points in r²SCAN, then r²SCAN+rVV10, then PBEsol, with the search for lower states, in our DFT code, 20 runs (108 to 109 atoms): 39 to 356 s each on 8 vCPUs (AMD EPYC, Intel Xeon).", "single points in HSE06, then DD-PBE0, with the search for lower states, in our DFT code, 8 runs (108 to 109 atoms): 13 to 25 s each on one H200.", "single points in HSE06, then DD-PBE0, with the search for lower states, in our DFT code, 11 runs (109 atoms): 137 to 1,693 s each on 16 vCPUs (AMD EPYC, AMD EPYC 9755, Intel Xeon).", "relaxations of the film with the guest taken out, in r²SCAN at the searches' cutoff, in our DFT code, 4 runs (108 atoms): 445 to 599 s each on 4 vCPUs (AMD EPYC, Intel Xeon).", "relaxations at each charge, in r²SCAN at the searches' cutoff, in our DFT code (109 atoms): 651 s on 4 vCPUs (Intel Xeon).", "single points in HSE06, then DD-PBE0, with the search for lower states, in our DFT code (109 atoms): 22 s on one H100.", "the free atom in r²SCAN, in our DFT code (1 atoms): 119 s on 8 vCPUs (AMD EPYC).", "the free atom in r²SCAN+rVV10, in our DFT code (1 atoms): 150 s on 8 vCPUs (AMD EPYC).", "the free atom in PBEsol, in our DFT code (1 atoms): 238 s on 8 vCPUs (AMD EPYC).", "the free atom in HSE06, in our DFT code (1 atoms): 66 s on 8 vCPUs (AMD EPYC).", "the free atom in DD-PBE0, in our DFT code (1 atoms): 419 s on 8 vCPUs (AMD EPYC).", "the guest's own crystal, relaxed in r²SCAN, in our DFT code (1 atoms): 37 s on 8 vCPUs (AMD EPYC).", "the guest's own crystal, relaxed in r²SCAN+rVV10, in our DFT code (1 atoms): 22 s on 8 vCPUs (AMD EPYC).", "the guest's own crystal, relaxed in PBEsol, in our DFT code (1 atoms): 11 s on 8 vCPUs (AMD EPYC)."]}